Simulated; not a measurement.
{"formula": "ScMgAu6", "space_group": "C2/m", "property": "optical response and colour of a metal", "method": {"name": "r²SCAN", "program": "dft", "known_error": "In our tests on 21 metals, its reflectance near 633 nm missed the measured one by 4 percentage points in the median, but by 19 to 28 in copper, TiN and AuAl₂, and in an earlier test by 38 in VN."}, "notes": ["The spectrum is that of independent particles, without local fields or spin–orbit coupling. The free electrons' damping isn't calculated, but taken as 0.1 eV. The transitions between bands are smeared by 0.1 eV, and their lifetimes, which would smooth peaks and dips, are left out.", "A reflectance is a flat surface's at normal incidence, and the colour is that of its mirror reflection in daylight. They and ε are means over polarisations. The film is free-standing and has that mean ε, and the sunlight is AM1.5G. The sphere is far smaller than the wavelength, and a value for a range is a mean over photon energy.", "r²SCAN puts the filled d bands of Au too high, so any transitions from them begin too low, in a true metal by some tenths of an eV.", "The lowest plasmon is taken as the first energy at which ε₁ rises through zero with an ε₂ under 2, or under 5 if that zero is sharp."], "values": {"unscreened_plasma_energy_of_free_electrons_eV": 5.32, "least_unscreened_plasma_energy_over_polarisations_eV": 4.96, "polarisation_of_plasmon_and_onset": "in the direction in which the crystal conducts best", "lowest_plasmon_eV": null, "interband_onset_eV": null, "reflectance_percent": {"450 nm": 53, "550 nm": 60, "633 nm": 63, "650 nm": 63}, "permittivity_at_633_nm": {"ε1": -7.8, "ε2": 20}, "interband_ε2": {"0.5 eV": 74, "0.75 eV": 43, "1 eV": 34, "1.25 eV": 26, "1.5 eV": 27, "2 eV": 19, "3 eV": 12, "5 eV": 6.2}, "plasmonic_quality_−ε1/ε2_at_633_nm": 0.4, "colour_CIELAB": {"L*": 82, "a*": 0, "b*": 6, "C*": 6}, "sunlight_absorbed_by_an_opaque_piece_percent": 35, "daylight_through_a_10_nm_film_percent": 25, "width_of_hyperbolic_range_eV": 0.0, "absorption_of_a_small_sphere_in_water_um2_per_um3": {"400 to 700 nm": 18, "700 to 1350 nm": 4.7}, "mean_interband_ε2_from_800_to_2500_nm": 38}, "structure": {"cell": {"a": 9.19, "b": 4.138, "c": 8.312, "beta": 116.81}, "sites": [["Sc", "2a", 0, 0, 0], ["Mg", "2c", 0, 0, 0.5], ["Au", "4i", 0.2487, 0, 0.3752], ["Au", "4i", 0.2515, 0, 0.8754], ["Au", "4i", 0.4999, 0, 0.748]], "relaxed_in": "r²SCAN", "starting_structure": "a calculated one from the Alexandria database"}, "ground_state": {"method": "r²SCAN", "program": "dft", "energy_above_hull_meV_per_atom": 25, "magnetic_order": "none"}, "notes_on_the_results": {"notes": ["The free electrons' plasma energy is 5.32 eV (5.6 at 15° from a, 5.4 along b and 5.0 at 42° from c). The plasmon is given for light polarised in the direction in which the crystal conducts best. That polarisation's ε₁ first rises through zero at 9.37 eV, but with an ε₂ of 2.3 that is too damped to count as a plasmon. With such a loss a zero counts only if its width is under a fifth of its energy, and this one's width is 5.36 eV. That polarisation has no plasmon up to 23 eV.", "For light polarised in the direction in which the crystal conducts best, the ε₂ of the transitions between bands is already over 1 at 0.3 eV, the lowest energy that is looked at, so no onset is given.", "At 633 nm, depending on the polarisation, the reflectance runs from 58 to 65%, a contrast of 6 points by the unrounded values.", "The absorption of a small sphere of it in water has no strong, clear peak between 0.5 and 5 eV, but rises to 81 μm² per μm³ by 5 eV. The sphere's plasmon needs ε₁ near −3.5 and a small ε₂."]}, "run_times": {"this_property": ["r²SCAN single point with independent-particle optics (8 atoms, 480 k-points, 240-point k-mesh for the optics, 116 bands, k·p interpolation between the k-points): 1.7 min on 4 vCPUs (AMD EPYC)."]}}